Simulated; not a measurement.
{"formula": "Na2Co2B12O21", "space_group": "C2/c", "property": "band gap", "method": {"name": "HSE06, without phonons or spin–orbit coupling", "program": "dft", "known_error": "In our tests on 44 magnetic insulators of 3d metals, HSE06 missed the measured gap, mostly an edge of absorption, by 0.7 eV on average, and was usually too wide."}, "notes": ["Whether the gap is direct is judged in the zone of the magnetic cell, which is twice as large as the crystal's primitive cell and folds its bands.", "Excitations within a partly filled d shell can absorb light far below this gap.", "The remaining notes are on the crystal's structure and ground state.", "r²SCAN+U can choose the wrong magnetic order, or give one to a crystal that really has none."], "values": {"band_gap_eV": 4.86, "gap_type": "direct", "least_direct_gap_eV": 4.86, "sizes_of_the_largest_moments_within_atomic_spheres_μB": {"Co": 2.61}}, "structure": {"cell": {"a": 22.721, "b": 4.566, "c": 17.143, "beta": 123.82}, "sites": [["Na", "8f", 0.1409, 0.0479, 0.4914], ["Co", "8f", 0.0478, 0.0061, 0.1054], ["B", "8f", 0.0143, 0.4495, 0.8271], ["B", "8f", 0.0566, 0.4821, 0.9924], ["B", "8f", 0.0883, 0.1449, 0.798], ["B", "8f", 0.1609, 0.4693, 0.1556], ["B", "8f", 0.1652, 0.2498, 0.2941], ["B", "8f", 0.2453, 0.3703, 0.8175], ["O", "4e", 0, 0.3761, 0.25], ["O", "8f", 0.0274, 0.3735, 0.4069], ["O", "8f", 0.0409, 0.2017, 0.9959], ["O", "8f", 0.0492, 0.2349, 0.706], ["O", "8f", 0.0769, 0.2586, 0.8615], ["O", "8f", 0.1038, 0.366, 0.5744], ["O", "8f", 0.1327, 0.2699, 0.1988], ["O", "8f", 0.1436, 0.0535, 0.3336], ["O", "8f", 0.1949, 0.2824, 0.1213], ["O", "8f", 0.208, 0.32, 0.7239], ["O", "8f", 0.2208, 0.43, 0.3549]], "relaxed_in": "r²SCAN+U (U = 2.3 eV on Co)", "starting_structure": "a measured one from the Crystallography Open Database"}, "ground_state": {"method": "r²SCAN+U", "program": "dft", "energy_above_hull_meV_per_atom": 3, "band_gap_eV": 3.59, "magnetic_order": "antiferromagnetic"}, "run_times": {"this_property": ["HSE06 single point with band energies (148 atoms, 4 k-points, bands at 2 k-points, spin-polarised): 7.2 min on 32 vCPUs (Intel Xeon)."]}}